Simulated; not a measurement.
{"formula": "CoNb2O6", "space_group": "Pbcn", "property": "magnetic ground state among collinear orders", "method": {"name": "r²SCAN+U (U = 2.3 eV on Co)", "program": "dft", "known_error": "On oxides and halides with a U in our tests, it told rightly whether a magnet has a net moment or is an antiferromagnet in 158 of 184, missed measured ordered moments by 0.3 μB on average, and gave an order to 10 of 11 that really have none. Its competing phases and elements may have used one too. Put on one zero, their energies agreed within 0.13 meV per atom in nine of ten, but about one magnetic run in fifty ended in another state."}, "notes": ["The moments are spins alone, and a site's is that within a sphere whose radius is about 0.4 of its atom's shortest bond.", "A label such as O1 counts that element's sites, in the structure's order.", "In our tests on oxides, the gap in r²SCAN with a U missed measured ones by 0.5 eV on average, and was about as often too wide as too narrow."], "caution": "Some of these results are doubtful; see the notes after them.", "structure": {"cell": {"a": 14.157, "b": 5.744, "c": 5.046}, "sites": [["Co", "4c", 0, 0.1588, 0.25], ["Nb", "8d", 0.1598, 0.3188, 0.7482], ["O", "8d", 0.0789, 0.1188, 0.907], ["O", "8d", 0.0958, 0.3947, 0.425], ["O", "8d", 0.2445, 0.3753, 0.0773]], "relaxed_in": "r²SCAN+U (U = 2.3 eV on Co)", "starting_structure": "a measured one from the Crystallography Open Database"}, "values": {"magnetic_order": "ferromagnetic", "kind_of_order_is_decided_in_this_method": false, "net_moment_μB_per_formula_unit": 3.0, "magnetisation_T": 0.34, "site_moments_μB": {"Co": 2.61, "O1": 0.04}, "list_of_orders": [{"order": "spins opposed in none of the Co–Co pairs at 3.11 Å, all at 4.66 Å, all at 5.74 Å and half at 7.59 Å", "energy_meV_per_magnetic_atom": -0.3}, {"order": "spins opposed in none of the Co–Co pairs at 3.11 Å, none at 4.66 Å, none at 5.74 Å and all at 7.59 Å", "energy_meV_per_magnetic_atom": -0.1}, {"order": "spins opposed in none of the Co–Co pairs at 3.11 Å, none at 4.66 Å, none at 5.74 Å and half at 7.59 Å", "energy_meV_per_magnetic_atom": 0.0}, {"order": "parallel spins", "energy_meV_per_magnetic_atom": 0}, {"order": "spins opposed in all of the Co–Co pairs at 3.11 Å, all at 4.66 Å, none at 5.74 Å and none at 7.59 Å", "energy_meV_per_magnetic_atom": 2.7}]}, "measured": ["The measured magnetic order is antiferromagnetic, doubling the 5.7 Å axis, at low temperature (quoted by Cabrera et al., arXiv:1402.7355, 2014).", "A real order can be non-collinear, or repeat over a longer distance than any of the few arrangements that are calculated."], "ground_state": {"method": "r²SCAN+U", "program": "dft", "energy_above_hull_meV_per_atom": 0}, "notes_on_the_results": {"notes": ["By their coarse meshes of k-points, the list's energies can be several meV off.", "The magnetic order is undecided, since the lowest states are too close to rank with confidence. One of them has opposed spins and no net moment, and the values are for another.", "No state is clearly lower than this one, of those found from 12 collinear starts. The list's distances and energies, per Co, are from rougher runs with fewer k-points, on the structure relaxed from parallel spins. With the full k-points, and relaxed only where that promised a gain, the best other state lies 0.3 meV per Co lower. That is so slight that parallel spins are shown by convention. The gap depends on the order: in r²SCAN+U and on the same k-points, another state, with opposed spins and no net moment, has a gap that is 0.14 eV wider. The list leaves out further states, from +0.7 up.", "The electrons with a U may settle in several states, and this is the lowest that a search found in this cell."]}}